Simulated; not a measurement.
{"material": "Ag(111) on Si-ended Ti₃SiC₂(0001) (312 MAX structure)", "family": "metal films on conducting carbides and nitrides", "design": {"metal": "Ag(111)", "substrate": "Ti3SiC2(0001):Si"}, "interface": "Ag(111) on Si-ended Ti₃SiC₂(0001) (312 MAX structure)", "metal_structure": "fcc", "model": "A clean film on a clean face, at 0 K. It is strained to a common cell with at least six of its atoms to a layer, and never to a smaller one or a multiple of that, even where the two lattices match, so it usually meets the face at many different sites. The work of adhesion is the work to part them, or twice the metal's surface energy if that is less. The contact angle follows from it by the Young–Dupré equation.", "method": "r²SCAN+rVV10 with PAW at 450 eV, in the DFT code. The learned potential PET-MAD searched for the face's reconstruction and the film's placing, and DFT relaxed the lowest that it found, with the ceramic's lower half held and the film's outer layers rigid. There is no dipole correction. Each material's crystal and surface energy, and an insulator's band edges, were calculated once beforehand, and aren't among this design's timed runs.", "check_against_measurements": {"summary": "The work of adhesion was compared with published wetting, mostly read at second hand (Samsonov 1980, Xiao 1996, Nicholas 1998, Frage 2002, and others). Nearly all is of liquid drops, whose works were divided by 0.78, the median ratio of the liquids' measured tensions to the calculated surface energies. Only six pairs on these crystals were scored, too few for a verdict. Changes between Ag, Cu, Co and Ni on TiN were 0.89 J/m² off, against 1.68 for predicting none. The one change of substrate was 2.7 J/m² off, against a single doubtful angle for Co on ZrN, so the least change is supported only for a change of metal. On TiN and TiC, Ag, Cu, Co and Sn came out 0.5 to 1.2 J/m² too high. Pairs that reacted in the laboratory or were disputed were left out, though some are allowed here, such as Co on TiC. The angle was not scored, and the height is unchecked. Those six are all on the rock salt structure. Two that were found later, Cu on Mo₂C and Ag on Ti₂SnC, were missed by 0.1 and 0.2 J/m². The second was calculated to wet fully, so its value is just twice silver's surface energy. The other structures are unchecked, as are films of Sb, Bi and compounds.", "properties": {"work of adhesion": {"bar": "missed, with an error in a change of 1.30 J/m² where at most 0.45 was allowed, on 4 independent changes where 8 were needed", "least_change_taken_as_resolved": "1.5 J/m²"}}}, "warnings": ["This face's ending names its highest atoms, or an ionic crystal's highest cation, which needn't make up its whole outer plane."], "work_of_adhesion_J_per_m2": 2.24, "work_to_part_J_per_m2": 2.24, "work_to_part_before_sides_relax_J_per_m2": 2.87, "work_to_part_by_PET_MAD_J_per_m2": 2.27, "given_back_as_sides_relax_J_per_m2": {"film": 0.07, "ceramic": 0.55}, "contact_angle_degrees": 36, "metal_surface_energy_J_per_m2": 1.24, "ceramic_surface_energy_mean_of_both_faces_J_per_m2": 3.21, "first_layer_above_highest_ceramic_atom_angstrom": 2.16, "first_layer_to_nearest_ceramic_atom": {"Ag–Ti": {"least_angstrom": 3.59, "mean_angstrom": 4.41, "film_atoms": 13, "film_atoms_near_the_least": 1, "near_means_within_angstrom": 0.35}, "Ag–C": {"least_angstrom": 5.08, "mean_angstrom": 5.46, "film_atoms": 13, "film_atoms_near_the_least": 7, "near_means_within_angstrom": 0.35}, "Ag–Si": {"least_angstrom": 2.47, "mean_angstrom": 2.56, "film_atoms": 13, "film_atoms_near_the_least": 13, "near_means_within_angstrom": 0.35}}, "in_the_top_angstrom_of_a_cell_of_the_bare_face": "1 Si", "area_angstrom2": 97.4, "film_principal_strains": [0.0207, 0.0207], "angle_as_laid_between_film_shortest_in_plane_bond_and_face_shortest_repeat_degrees": 16.1, "k_mesh": [3, 3, 1], "crystals": ["Ti₃SiC₂ is indexed in P63/mmc, with a = 3.062 Å, c = 17.650 Å, as DFT relaxed it. It started from the Crystallography Open Database's entry 9009647, which PET-MAD relaxed first."], "structure_relaxed_by_PET_MAD": {"cell_angstrom": [[-9.185, 5.303, 0.0], [-0.0, -10.605, 0.0], [0.0, 0.0, 35.987]], "elements": ["Ti", "Ti", "Ti", "Ti", "Ti", "Ti", "Ti", "Ti", "Ti", "Ti", "Ti", "Ti", "C", "C", "C", "C", "C", "C", "C", "C", "C", "C", "C", "C", "Ti", "Ti", "Ti", "Ti", "Ti", "Ti", "Ti", "Ti", "Ti", "Ti", "Ti", "Ti", "C", "C", "C", "C", "C", "C", "C", "C", "C", "C", "C", "C", "Ti", "Ti", "Ti", "Ti", "Ti", "Ti", "Ti", "Ti", "Ti", "Ti", "Ti", "Ti", "Si", "Si", "Si", "Si", "Si", "Si", "Si", "Si", "Si", "Si", "Si", "Si", "Ti", "Ti", "Ti", "Ti", "Ti", "Ti", "Ti", "Ti", "Ti", "Ti", "Ti", "Ti", "C", "C", "C", "C", "C", "C", "C", "C", "C", "C", "C", "C", "Ti", "Ti", "Ti", "Ti", "Ti", "Ti", "Ti", "Ti", "Ti", "Ti", "Ti", "Ti", "C", "C", "C", "C", "C", "C", "C", "C", "C", "C", "C", "C", "Ti", "Ti", "Ti", "Ti", "Ti", "Ti", "Ti", "Ti", "Ti", "Ti", "Ti", "Ti", "Si", "Si", "Si", "Si", "Si", "Si", "Si", "Si", "Si", "Si", "Si", "Si", "Ag", "Ag", "Ag", "Ag", "Ag", "Ag", "Ag", "Ag", "Ag", "Ag", "Ag", "Ag", "Ag", "Ag", "Ag", "Ag", "Ag", "Ag", "Ag", "Ag", "Ag", "Ag", "Ag", "Ag", "Ag", "Ag", "Ag", "Ag", "Ag", "Ag", "Ag", "Ag", "Ag", "Ag", "Ag", "Ag", "Ag", "Ag", "Ag", "Ag", "Ag", "Ag", "Ag", "Ag", "Ag", "Ag", "Ag", "Ag", "Ag", "Ag", "Ag", "Ag"], "positions_angstrom": [[-4.591, -6.186, 5.5], [-3.06, -3.534, 5.5], [-6.122, -3.534, 5.5], [-9.184, -3.534, 5.5], [-4.591, -0.883, 5.5], [-7.653, -0.883, 5.5], [-1.53, -6.186, 5.5], [-3.06, -8.837, 5.5], [-6.122, 1.769, 5.5], [-9.184, 1.769, 5.5], [-7.653, -6.186, 5.5], [-1.53, -0.883, 5.5], [-3.061, -7.069, 6.531], [-1.53, -4.418, 6.531], [-4.591, -4.418, 6.531], [-7.653, -4.418, 6.531], [-3.061, -1.767, 6.531], [-6.122, -1.767, 6.531], [-9.184, -1.767, 6.531], [-1.53, -9.721, 6.531], [-4.591, 0.885, 6.531], [-7.653, 0.885, 6.531], [-6.122, -7.069, 6.531], [-9.184, 3.536, 6.531], [-1.53, -7.953, 7.865], [-9.184, 0.001, 7.865], [-3.061, -5.302, 7.865], [-6.122, -5.302, 7.865], [-1.53, -2.651, 7.865], [-4.592, -2.651, 7.865], [-7.653, -2.651, 7.865], [-9.184, -5.302, 7.865], [-3.061, 0.001, 7.865], [-6.122, 0.001, 7.865], [-4.592, -7.953, 7.865], [-7.653, 2.652, 7.865], [-4.592, -6.186, 9.128], [-3.061, -3.534, 9.128], [-6.123, -3.534, 9.128], [-9.184, -3.534, 9.128], [-4.592, -0.883, 9.128], [-7.653, -0.883, 9.128], [-1.53, -6.186, 9.128], [-3.061, -8.837, 9.128], [-6.123, 1.768, 9.128], [-9.184, 1.768, 9.128], [-7.653, -6.186, 9.128], [-1.53, -0.883, 9.128], [-3.061, -7.07, 10.231], [-1.531, -4.418, 10.231], [-4.592, -4.418, 10.231], [-7.654, -4.418, 10.231], [-3.061, -1.767, 10.231], [-6.123, -1.767, 10.231], [-9.184, -1.767, 10.231], [-1.531, -9.721, 10.231], [-4.592, 0.884, 10.231], [-7.654, 0.884, 10.231], [-6.123, -7.07, 10.231], [-9.184, 3.536, 10.231], [-1.531, -7.954, 12.272], [-0.0, -5.303, 12.272], [-3.062, -5.303, 12.272], [-6.123, -5.303, 12.272], [-1.531, -2.651, 12.272], [-4.592, -2.651, 12.272], [-7.654, -2.651, 12.272], [0.0, 0.0, 12.272], [-3.062, 0.0, 12.272], [-6.123, 0.0, 12.272], [-4.592, 2.651, 12.272], [-7.654, 2.651, 12.272], [-3.055, -7.07, 14.299], [-1.528, -4.411, 14.306], [-4.59, -4.412, 14.3], [-7.656, -4.419, 14.306], [-3.056, -1.762, 14.314], [-6.118, -1.766, 14.303], [0.002, -7.07, 14.302], [-1.526, 0.882, 14.313], [-4.585, 0.883, 14.306], [-7.652, 0.888, 14.303], [-6.124, 3.535, 14.3], [-0.002, -1.765, 14.314], [-4.589, -6.187, 15.4], [-3.056, -3.525, 15.416], [-6.12, -3.533, 15.408], [0.001, -8.845, 15.419], [-4.582, -0.883, 15.419], [-7.651, -0.884, 15.408], [-1.525, -6.187, 15.408], [-3.051, -8.846, 15.416], [-6.122, 1.766, 15.408], [-0.002, -3.53, 15.419], [-7.661, -6.19, 15.416], [-1.528, -0.884, 15.432], [-1.521, -7.962, 16.705], [-9.174, 0.009, 16.695], [-3.061, -5.289, 16.681], [-6.13, -5.309, 16.681], [-1.531, -2.628, 16.752], [-4.585, -2.638, 16.707], [-7.661, -2.646, 16.695], [-9.2, -5.314, 16.752], [-3.04, -0.007, 16.752], [-6.119, -0.008, 16.696], [-4.578, -7.957, 16.681], [-7.664, 2.652, 16.707], [-3.056, -7.054, 17.961], [-1.53, -4.386, 17.982], [-4.604, -4.426, 17.962], [-7.676, -4.437, 17.982], [-3.049, -1.757, 18.08], [-6.14, -1.76, 17.997], [0.019, -7.057, 17.994], [-1.524, -9.736, 18.078], [-4.561, 0.87, 17.983], [-7.646, 0.864, 17.997], [-6.106, -7.08, 17.962], [-0.011, -1.764, 18.079], [-4.587, -6.184, 19.086], [-3.111, -3.559, 19.109], [-6.157, -3.555, 19.031], [0.003, -8.8, 19.122], [-4.622, -0.899, 19.124], [-7.652, -0.882, 19.151], [-1.526, -6.143, 19.03], [-3.051, 1.83, 19.109], [-6.082, 1.75, 19.033], [0.036, -3.551, 19.124], [-7.602, 4.386, 19.11], [-1.528, -0.881, 19.29], [-1.443, -7.388, 21.249], [-0.178, -5.188, 21.207], [-3.002, -5.342, 21.103], [-6.119, -5.235, 21.1], [-1.629, -3.123, 21.19], [-5.138, -2.872, 21.258], [-7.671, -2.864, 21.205], [0.455, -10.456, 21.194], [-3.424, 0.328, 21.194], [-5.94, 0.106, 21.208], [-4.636, -7.973, 21.103], [-7.186, 2.309, 21.256], [-13.583, -5.376, 23.503], [-10.731, -6.183, 22.704], [-7.932, -6.943, 23.334], [-14.316, -2.469, 23.537], [-12.795, -8.232, 23.338], [-10.018, -9.054, 23.509], [-16.429, -4.549, 23.39], [-12.169, -11.134, 23.544], [-9.306, -11.931, 23.395], [-15.663, -7.376, 23.395], [-11.487, -3.37, 23.327], [-8.618, -14.73, 23.505], [-14.92, -10.246, 23.544], [-14.753, -4.16, 25.818], [-11.888, -4.972, 25.731], [-9.121, -5.795, 25.732], [-15.478, -1.275, 25.818], [-14.036, -7.017, 25.786], [-11.216, -7.78, 25.734], [-8.37, -8.618, 25.785], [-13.308, -9.838, 25.821], [-10.488, -10.67, 25.821], [-7.68, -11.484, 25.756], [-12.626, -12.74, 25.818], [-9.82, -13.518, 25.783], [-16.169, -9.023, 25.821], [-15.926, -2.92, 28.135], [-13.1, -3.736, 28.135], [-10.274, -4.552, 28.135], [-7.448, -5.368, 28.135], [-15.219, -5.776, 28.135], [-12.393, -6.592, 28.135], [-9.567, -7.407, 28.135], [-14.513, -8.631, 28.135], [-11.687, -9.447, 28.135], [-8.861, -10.263, 28.135], [-13.806, -11.486, 28.135], [-10.98, -12.302, 28.135], [-8.154, -13.118, 28.135], [-13.571, -5.368, 30.488], [-10.745, -6.184, 30.488], [-7.919, -7.0, 30.488], [-14.277, -2.513, 30.488], [-12.864, -8.223, 30.488], [-10.038, -9.039, 30.488], [-16.397, -4.552, 30.488], [-12.158, -11.078, 30.488], [-9.332, -11.894, 30.488], [-15.69, -7.407, 30.488], [-11.451, -3.328, 30.488], [-8.625, -14.75, 30.488], [-14.984, -10.263, 30.488]]}, "structure_relaxed_by_DFT": {"cell_angstrom": [[-9.185, 5.303, 0.0], [-0.0, -10.605, 0.0], [0.0, 0.0, 35.987]], "elements": ["Ti", "Ti", "Ti", "Ti", "Ti", "Ti", "Ti", "Ti", "Ti", "Ti", "Ti", "Ti", "C", "C", "C", "C", "C", "C", "C", "C", "C", "C", "C", "C", "Ti", "Ti", "Ti", "Ti", "Ti", "Ti", "Ti", "Ti", "Ti", "Ti", "Ti", "Ti", "C", "C", "C", "C", "C", "C", "C", "C", "C", "C", "C", "C", "Ti", "Ti", "Ti", "Ti", "Ti", "Ti", "Ti", "Ti", "Ti", "Ti", "Ti", "Ti", "Si", "Si", "Si", "Si", "Si", "Si", "Si", "Si", "Si", "Si", "Si", "Si", "Ti", "Ti", "Ti", "Ti", "Ti", "Ti", "Ti", "Ti", "Ti", "Ti", "Ti", "Ti", "C", "C", "C", "C", "C", "C", "C", "C", "C", "C", "C", "C", "Ti", "Ti", "Ti", "Ti", "Ti", "Ti", "Ti", "Ti", "Ti", "Ti", "Ti", "Ti", "C", "C", "C", "C", "C", "C", "C", "C", "C", "C", "C", "C", "Ti", "Ti", "Ti", "Ti", "Ti", "Ti", "Ti", "Ti", "Ti", "Ti", "Ti", "Ti", "Si", "Si", "Si", "Si", "Si", "Si", "Si", "Si", "Si", "Si", "Si", "Si", "Ag", "Ag", "Ag", "Ag", "Ag", "Ag", "Ag", "Ag", "Ag", "Ag", "Ag", "Ag", "Ag", "Ag", "Ag", "Ag", "Ag", "Ag", "Ag", "Ag", "Ag", "Ag", "Ag", "Ag", "Ag", "Ag", "Ag", "Ag", "Ag", "Ag", "Ag", "Ag", "Ag", "Ag", "Ag", "Ag", "Ag", "Ag", "Ag", "Ag", "Ag", "Ag", "Ag", "Ag", "Ag", "Ag", "Ag", "Ag", "Ag", "Ag", "Ag", "Ag"], "positions_angstrom": [[-4.591, -6.186, 5.5], [-3.06, -3.534, 5.5], [-6.122, -3.534, 5.5], [-9.184, -3.534, 5.5], [-4.591, -0.883, 5.5], [-7.653, -0.883, 5.5], [-1.53, -6.186, 5.5], [-3.06, -8.837, 5.5], [-6.122, 1.769, 5.5], [-9.184, 1.769, 5.5], [-7.653, -6.186, 5.5], [-1.53, -0.883, 5.5], [-3.061, -7.069, 6.531], [-1.53, -4.418, 6.531], [-4.591, -4.418, 6.531], [-7.653, -4.418, 6.531], [-3.061, -1.767, 6.531], [-6.122, -1.767, 6.531], [-9.184, -1.767, 6.531], [-1.53, -9.721, 6.531], [-4.591, 0.885, 6.531], [-7.653, 0.885, 6.531], [-6.122, -7.069, 6.531], [-9.184, 3.536, 6.531], [-1.53, -7.953, 7.865], [-9.184, 0.001, 7.865], [-3.061, -5.302, 7.865], [-6.122, -5.302, 7.865], [-1.53, -2.651, 7.865], [-4.592, -2.651, 7.865], [-7.653, -2.651, 7.865], [-9.184, -5.302, 7.865], [-3.061, 0.001, 7.865], [-6.122, 0.001, 7.865], [-4.592, -7.953, 7.865], [-7.653, 2.652, 7.865], [-4.592, -6.186, 9.128], [-3.061, -3.534, 9.128], [-6.123, -3.534, 9.128], [-9.184, -3.534, 9.128], [-4.592, -0.883, 9.128], [-7.653, -0.883, 9.128], [-1.53, -6.186, 9.128], [-3.061, -8.837, 9.128], [-6.123, 1.768, 9.128], [-9.184, 1.768, 9.128], [-7.653, -6.186, 9.128], [-1.53, -0.883, 9.128], [-3.061, -7.07, 10.231], [-1.531, -4.418, 10.231], [-4.592, -4.418, 10.231], [-7.654, -4.418, 10.231], [-3.061, -1.767, 10.231], [-6.123, -1.767, 10.231], [-9.184, -1.767, 10.231], [-1.531, -9.721, 10.231], [-4.592, 0.884, 10.231], [-7.654, 0.884, 10.231], [-6.123, -7.07, 10.231], [-9.184, 3.536, 10.231], [-1.531, -7.954, 12.272], [0.0, -5.303, 12.272], [-3.062, -5.303, 12.272], [-6.123, -5.303, 12.272], [-1.531, -2.651, 12.272], [-4.592, -2.651, 12.272], [-7.654, -2.651, 12.272], [0.0, 0.0, 12.272], [-3.062, 0.0, 12.272], [-6.123, 0.0, 12.272], [-4.592, 2.651, 12.272], [-7.654, 2.651, 12.272], [-3.059, -7.071, 14.292], [-1.531, -4.413, 14.3], [-4.594, -4.416, 14.292], [-7.66, -4.422, 14.3], [-3.059, -1.764, 14.305], [-6.123, -1.767, 14.296], [-0.001, -7.071, 14.296], [-1.53, 0.879, 14.305], [-4.588, 0.881, 14.3], [-7.655, 0.884, 14.296], [-6.126, 3.533, 14.292], [-0.005, -1.767, 14.305], [-4.593, -6.187, 15.395], [-3.063, -3.528, 15.408], [-6.127, -3.534, 15.403], [-0.003, -8.841, 15.413], [-4.59, -0.884, 15.412], [-7.655, -0.884, 15.408], [-1.529, -6.184, 15.404], [-3.055, -8.841, 15.408], [-6.123, 1.764, 15.404], [-0.002, -3.532, 15.413], [-7.661, -6.191, 15.408], [-1.532, -0.884, 15.421], [-1.527, -7.958, 16.68], [-9.18, 0.006, 16.677], [-3.064, -5.293, 16.663], [-6.131, -5.309, 16.663], [-1.535, -2.638, 16.713], [-4.593, -2.645, 16.679], [-7.662, -2.649, 16.676], [-9.195, -5.312, 16.714], [-3.05, -0.003, 16.713], [-6.123, -0.007, 16.677], [-4.585, -7.957, 16.664], [-7.66, 2.649, 16.681], [-3.058, -7.057, 17.937], [-1.54, -4.395, 17.957], [-4.607, -4.421, 17.936], [-7.671, -4.439, 17.956], [-3.056, -1.763, 18.021], [-6.137, -1.765, 17.97], [0.007, -7.061, 17.972], [-1.532, -9.73, 18.022], [-4.569, 0.88, 17.957], [-7.651, 0.872, 17.973], [-6.115, -7.081, 17.938], [-0.008, -1.764, 18.023], [-4.593, -6.185, 19.037], [-3.109, -3.552, 19.073], [-6.151, -3.555, 19.016], [0.002, -8.822, 19.076], [-4.611, -0.891, 19.075], [-7.655, -0.885, 19.109], [-1.536, -6.153, 19.018], [-3.054, 1.816, 19.075], [-6.092, 1.755, 19.019], [0.013, -3.546, 19.077], [-7.616, 4.388, 19.076], [-1.532, -0.884, 19.194], [-1.368, -7.537, 21.152], [-0.146, -5.16, 21.157], [-3.07, -5.368, 21.064], [-6.053, -5.266, 21.064], [-1.652, -2.987, 21.129], [-5.039, -2.706, 21.149], [-7.708, -2.854, 21.154], [0.343, -10.543, 21.131], [-3.301, 0.264, 21.128], [-5.935, 0.052, 21.155], [-4.646, -7.911, 21.067], [-7.365, 2.315, 21.155], [-13.592, -5.386, 23.391], [-10.732, -6.184, 22.787], [-7.91, -6.915, 23.26], [-14.322, -2.482, 23.483], [-12.779, -8.267, 23.262], [-9.996, -9.063, 23.394], [-16.417, -4.541, 23.324], [-12.154, -11.137, 23.486], [-9.322, -11.929, 23.332], [-15.648, -7.391, 23.329], [-11.518, -3.367, 23.253], [-8.615, -14.71, 23.391], [-14.924, -10.234, 23.488], [-14.745, -4.169, 25.708], [-11.889, -4.981, 25.614], [-9.117, -5.784, 25.616], [-15.474, -1.274, 25.718], [-14.019, -7.024, 25.67], [-11.197, -7.783, 25.617], [-8.363, -8.607, 25.669], [-13.298, -9.835, 25.718], [-10.477, -10.664, 25.71], [-7.674, -11.486, 25.656], [-12.619, -12.743, 25.716], [-9.823, -13.524, 25.669], [-16.171, -9.02, 25.71], [-15.917, -2.919, 27.989], [-13.091, -3.735, 27.989], [-10.265, -4.551, 27.989], [-7.439, -5.367, 27.989], [-15.21, -5.775, 27.989], [-12.384, -6.59, 27.989], [-9.558, -7.406, 27.989], [-14.504, -8.63, 27.989], [-11.678, -9.446, 27.989], [-8.852, -10.262, 27.989], [-13.797, -11.485, 27.989], [-10.971, -12.301, 27.989], [-8.145, -13.117, 27.989], [-13.562, -5.367, 30.342], [-10.736, -6.183, 30.342], [-7.91, -6.998, 30.342], [-14.268, -2.512, 30.342], [-12.855, -8.222, 30.342], [-10.029, -9.038, 30.342], [-16.388, -4.551, 30.342], [-12.149, -11.077, 30.342], [-9.323, -11.893, 30.342], [-15.681, -7.406, 30.342], [-11.442, -3.327, 30.342], [-8.616, -14.748, 30.342], [-14.975, -10.262, 30.342]]}, "run_times": ["search of a film's placings with PET-MAD (196 atoms): 146 s on 16 vCPUs (AMD EPYC).", "r²SCAN+rVV10 relaxation of a slab (196 atoms): 1,176 s on 60 vCPUs (Intel Xeon).", "r²SCAN+rVV10 relaxation of a slab, 4 runs (52 to 144 atoms): 93 to 4,667 s each on 16 vCPUs (AMD EPYC, Intel Xeon)."]}